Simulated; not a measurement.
{"material": "amorphous Zr₆₀Hf₃₂La₈ oxide", "family": "amorphous high-κ oxides", "design": {"base": "Zr", "second": "Hf", "second_percent": 32, "third": "La", "third_percent": 8, "fourth": null, "fourth_percent": 0, "nitrogen": 0}, "nominal_atomic_percent": {"Hf": 10.81, "La": 2.7, "O": 66.22, "Zr": 20.27}, "method": "One cell of this glass, which learned potentials quenched from the melt and DFT then relaxed. One cell's values scatter about the glass's. Springs kept the hot anions from pairing. So fast a quench leaves more disorder than a real glass has, and the composition may really crystallise or unmix. VASP then calculated the cells in r²SCAN+rVV10 at one k-point, without spin. A cell counts as relaxed if no force is over 0.15 eV/Å. A learned potential proposes how the ions follow a strain or a field, and directions in which it slides are pinned. That can leave one cell's modulus a fifth too high. The moduli are Voigt's averages, an upper bound. Neighbours are counted within 1.32 times the cation's usual distance to its three nearest anions, and their means are over the cations. The mean bond length averages each kind of bond's median. The formation energy is from the elements' crystals and molecules, whose runs had their own cutoff and k-meshes, with no correction. The electrons' responses are plain r²SCAN's. The spectrum is of independent electrons on a finer mesh, with the empty bands raised by HSE06's shift. Tauc's line is fitted where α is 30,000 to 200,000 per cm, and no gap is given where it ends well below the cells' lowest transitions. The index is at 633 nm, from ε∞ in a finite field, with that spectrum's dispersion.", "check_against_measurements": {"summary": "Against measurements on dense films and bulk glasses of oxides and oxynitrides, this method's mean error, and its root-mean-square error in a change, were: density 1% low and 5% (45 cases); Young's modulus 18% low and 21% (29 cases); index 1% high and 3% (34 cases); dielectric constant κ 3% low and 37% (76 cases); Tauc gap 13% low and 23% (31 cases, and 1 with no value). Over amorphous materials of all sorts, they were 1% high and 2% for 50 bond lengths, and 1% high and 13% for 53 coordination numbers. No formation energy or thermal conductivity was compared.", "properties": {"density": {"bar": "met", "least_change_taken_as_resolved": "12%"}, "Young's modulus": {"bar": "missed, with an error in a change of 21% (23% among films), against a bar of 11% and 64% for predicting no change", "least_change_taken_as_resolved": "26%"}, "refractive index": {"bar": "missed, with an error in a change of 4.1% among films, against a bar of 3.5% and 19% for predicting no change", "least_change_taken_as_resolved": "7%"}, "dielectric constant κ": {"bar": "missed, with an error in a change of 37% (45% among films), against a bar of 15% and 90% for predicting no change", "least_change_taken_as_resolved": "57%"}, "Tauc gap": {"bar": "missed, with an error in a change of 23%, against a bar of 9% and 39% for predicting no change", "least_change_taken_as_resolved": "26%"}, "mean bond length": {"bar": "missed, with an error in a change of 2.7% among films, against a bar of 2% and 22% for predicting no change", "least_change_taken_as_resolved": "4%"}, "mean coordination number": {"bar": "missed, with an error in a change of 13% (15% among films), against a bar of 10% and 69% for predicting no change", "least_change_taken_as_resolved": "17%"}}}, "known_limit": "In the comparison with measurements, five of nine films with much La or Zr had a calculated κ of 1.6 to 1.8 times the measured one, though two of LaLuO₃ had a third too little. So a rise in κ that comes from adding either may not be real.", "atoms_in_the_cell": {"Hf": 11, "La": 2, "O": 65, "Zr": 20}, "density_g_per_cm3": 6.797, "youngs_modulus_gpa": 134.22, "mean_coordination": 6.515, "mean_bond_length_angstrom": 2.139, "formation_energy_ev_per_atom": -3.697, "static_dielectric_constant": 21.592, "refractive_index": 2.139, "tauc_gap_ev": 5.219, "bulk_modulus_gpa": 112.282, "shear_modulus_gpa": 51.593, "electronic_dielectric_constant": 4.43, "hse06_gap_between_levels_at_gamma_ev": 5.047, "failures": [], "structure_from_the_learned_potential": {"cubic_cell_side_angstrom": 10.775, "positions_angstrom": {"Hf": [[6.061, 1.289, 3.371], [6.86, 6.538, 5.515], [8.303, 8.919, 3.2], [9.462, 5.625, 0.999], [9.928, 6.082, 6.822], [9.83, 9.402, 6.032], [3.856, 8.251, 10.164], [1.613, 0.734, 10.257], [7.492, 4.217, 3.181], [2.664, 1.843, 2.438], [5.229, 3.669, 7.392]], "La": [[3.7, 9.418, 3.37], [9.387, 1.325, 1.493]], "O": [[5.362, 9.522, 9.818], [2.539, 4.114, 2.324], [4.153, 10.101, 6.988], [8.421, 2.698, 9.981], [10.59, 4.799, 10.269], [6.524, 7.84, 3.794], [8.511, 7.403, 6.32], [7.577, 7.784, 9.192], [5.936, 5.27, 4.162], [7.155, 2.629, 4.526], [3.14, 1.992, 0.408], [7.324, 8.404, 1.342], [5.443, 4.107, 9.552], [8.318, 4.952, 5.125], [2.923, 10.26, 9.295], [10.227, 7.412, 0.383], [1.868, 10.71, 1.373], [9.996, 8.149, 4.152], [10.048, 2.719, 4.747], [0.49, 7.881, 6.396], [3.401, 4.609, 7.985], [4.475, 2.581, 3.208], [6.141, 1.317, 10.131], [6.354, 5.4, 7.249], [6.565, 10.764, 7.739], [10.237, 0.076, 4.757], [7.439, 10.716, 2.566], [8.063, 6.169, 2.448], [6.914, 2.54, 7.369], [2.63, 5.695, 4.714], [9.176, 4.416, 7.623], [9.145, 9.938, 7.935], [1.665, 2.638, 9.287], [5.128, 6.728, 10.349], [9.786, 9.772, 1.996], [10.503, 1.469, 10.148], [7.942, 9.69, 5.137], [4.132, 2.183, 8.314], [2.617, 7.634, 8.548], [4.716, 8.57, 1.335], [0.67, 2.238, 2.291], [8.176, 10.479, 10.442], [1.002, 10.503, 6.789], [0.908, 5.28, 7.857], [2.103, 7.665, 0.294], [0.981, 2.778, 6.902], [0.409, 5.779, 2.456], [2.672, 8.414, 5.244], [7.188, 2.43, 1.925], [1.92, 3.055, 4.536], [2.461, 5.253, 10.596], [4.168, 3.749, 5.727], [4.884, 0.341, 1.949], [1.804, 7.984, 2.749], [10.165, 7.242, 8.571], [5.342, 10.695, 4.626], [0.28, 5.359, 5.269], [2.357, 0.535, 4.003], [0.384, 9.703, 10.175], [6.077, 4.673, 1.67], [4.102, 6.332, 2.578], [9.428, 1.836, 7.526], [7.803, 5.243, 10.549], [9.332, 3.903, 2.219], [5.647, 7.82, 6.428]], "Zr": [[1.094, 7.215, 4.535], [0.369, 3.911, 3.458], [2.338, 6.067, 1.701], [6.74, 3.273, 0.1], [8.042, 0.987, 8.767], [2.382, 9.103, 7.094], [6.142, 9.666, 6.127], [2.12, 4.341, 6.372], [8.492, 3.094, 6.113], [1.004, 6.483, 9.491], [6.627, 6.131, 9.182], [6.26, 10.103, 0.784], [3.305, 3.606, 9.813], [0.668, 9.014, 1.294], [10.517, 3.161, 8.812], [4.753, 0.364, 8.678], [9.223, 8.824, 9.62], [0.892, 1.302, 5.36], [4.058, 4.509, 3.82], [6.051, 6.819, 1.949]]}}, "structure_relaxed_by_dft": {"cubic_cell_side_angstrom": 10.764, "positions_angstrom": {"Hf": [[6.054, 1.292, 3.376], [6.851, 6.527, 5.512], [8.296, 8.923, 3.206], [9.461, 5.612, 0.998], [9.923, 6.085, 6.828], [9.809, 9.387, 6.047], [3.852, 8.255, 10.167], [1.599, 0.718, 10.238], [7.491, 4.217, 3.179], [2.679, 1.834, 2.422], [5.219, 3.672, 7.38]], "La": [[3.702, 9.407, 3.383], [9.375, 1.32, 1.484]], "O": [[5.368, 9.505, 9.804], [2.559, 4.096, 2.301], [4.157, 10.082, 6.991], [8.414, 2.711, 9.954], [10.573, 4.794, 10.252], [6.528, 7.839, 3.792], [8.502, 7.406, 6.31], [7.551, 7.789, 9.184], [5.939, 5.288, 4.132], [7.14, 2.629, 4.526], [3.139, 1.979, 0.396], [7.329, 8.403, 1.339], [5.434, 4.11, 9.535], [8.301, 4.95, 5.114], [2.928, 10.246, 9.296], [10.21, 7.408, 0.393], [1.87, 10.693, 1.37], [9.987, 8.145, 4.14], [10.037, 2.715, 4.741], [0.478, 7.866, 6.398], [3.385, 4.592, 7.973], [4.47, 2.577, 3.219], [6.121, 1.315, 10.15], [6.358, 5.388, 7.238], [6.569, 10.753, 7.743], [10.217, 0.072, 4.762], [7.42, 10.707, 2.572], [8.058, 6.16, 2.436], [6.9, 2.537, 7.363], [2.612, 5.687, 4.659], [9.172, 4.41, 7.614], [9.142, 9.925, 7.947], [1.659, 2.613, 9.276], [5.12, 6.728, 10.347], [9.768, 9.771, 1.985], [10.466, 1.439, 10.101], [7.936, 9.69, 5.145], [4.136, 2.183, 8.302], [2.619, 7.63, 8.55], [4.716, 8.588, 1.332], [0.681, 2.236, 2.266], [8.163, 10.473, 10.442], [1.002, 10.491, 6.79], [0.909, 5.29, 7.838], [2.101, 7.652, 0.303], [0.987, 2.777, 6.889], [0.404, 5.762, 2.441], [2.664, 8.391, 5.241], [7.187, 2.425, 1.931], [1.925, 3.049, 4.519], [2.442, 5.24, 10.577], [4.167, 3.783, 5.713], [4.862, 0.363, 1.959], [1.801, 7.973, 2.749], [10.142, 7.236, 8.573], [5.343, 10.686, 4.631], [0.267, 5.351, 5.257], [2.351, 0.53, 3.995], [0.39, 9.683, 10.168], [6.073, 4.659, 1.666], [4.109, 6.332, 2.548], [9.423, 1.829, 7.497], [7.791, 5.238, 10.548], [9.326, 3.896, 2.217], [5.633, 7.798, 6.432]], "Zr": [[1.083, 7.204, 4.531], [0.366, 3.898, 3.454], [2.335, 6.047, 1.7], [6.734, 3.267, 0.099], [8.057, 0.987, 8.759], [2.384, 9.09, 7.093], [6.134, 9.651, 6.138], [2.114, 4.341, 6.348], [8.478, 3.089, 6.109], [1.009, 6.486, 9.485], [6.619, 6.124, 9.171], [6.247, 10.103, 0.786], [3.3, 3.593, 9.803], [0.674, 9.004, 1.31], [10.508, 3.163, 8.801], [4.761, 0.369, 8.681], [9.2, 8.81, 9.643], [0.89, 1.29, 5.355], [4.066, 4.506, 3.797], [6.054, 6.817, 1.942]]}}, "run_times": ["melt and quench on the learned potential PET-MAD-S 1.6 (with VASP's single points, to correct its pressure), 6 runs (98 to 100 atoms): 6,180 to 14,015 s each on 4 vCPUs (AMD EPYC).", "r²SCAN+rVV10 relaxation in VASP, 6 runs (98 to 100 atoms): 254 to 1,687 s each on 16 vCPUs (AMD EPYC, Intel Xeon).", "r²SCAN response to a field in VASP, 4 runs (98 to 100 atoms): 2,160 to 3,962 s each on 16 vCPUs (AMD EPYC, Intel Xeon).", "r²SCAN+rVV10 force constants in VASP, 4 runs (98 to 100 atoms): 517 to 996 s each on 16 vCPUs (AMD EPYC, Intel Xeon).", "r²SCAN+rVV10 elastic constants in VASP, 6 runs (98 to 100 atoms): 966 to 2,008 s each on 16 vCPUs (AMD EPYC, Intel Xeon).", "HSE06 levels in VASP, 4 runs (98 to 100 atoms): 365 to 554 s each on 16 vCPUs (AMD EPYC, Intel Xeon).", "r²SCAN optical spectrum in VASP, 4 runs (98 to 100 atoms): 694 to 1,266 s each on 16 vCPUs (AMD EPYC, Intel Xeon)."]}